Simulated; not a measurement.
{"formula": "VCr3As4", "space_group": "P2/m", "property": "band gap", "method": {"name": "HSE06, without phonons or spin–orbit coupling", "program": "dft", "known_error": "In our tests HSE06 closed several narrow gaps, of up to 0.3 eV, and an optical one of 0.75 eV. A zero can also be false where the real crystal has a lower symmetry."}, "notes": ["The run keeps the crystal's symmetry, so it could miss a gap that needs orbitals or charges to order.", "The remaining notes are on the crystal's structure and ground state.", "r²SCAN puts the magnetic metals Cr, Fe and Co too low in energy beside many of their compounds, so one that has been made can seem unstable, most of all where that element is among its competing phases.", "r²SCAN can give a metal moments that are too large, or that the real one lacks, and can choose the wrong order.", "r²SCAN's large moments on Cr made several metals' volumes over 5% too large in our tests."], "structure": {"cell": {"a": 5.512, "b": 3.714, "c": 6.545, "beta": 90.02}, "sites": [["V", "1a", 0, 0, 0], ["Cr", "1d", 0.5, 0, 0], ["Cr", "1f", 0, 0.5, 0.5], ["Cr", "1h", 0.5, 0.5, 0.5], ["As", "2m", 0.2522, 0, 0.6671], ["As", "2n", 0.2566, 0.5, 0.1703]], "relaxed_in": "r²SCAN", "starting_structure": "a calculated one from the Materials Project"}, "values": {"band_gap_eV": 0.0}, "ground_state": {"method": "r²SCAN", "program": "dft", "energy_above_hull_meV_per_atom": 13, "band_gap_eV": 0.0, "magnetic_order": "ferrimagnetic"}, "notes_on_the_results": {"notes": ["Neither spin has a gap at the Fermi level in HSE06.", "The remaining notes are on the crystal's structure and ground state.", "The crystal's relaxation began in space group Pm with 8 atoms in the primitive cell, and ended within 0.03 Å of the higher symmetry of space group P2/m."]}, "run_times": {"this_property": ["HSE06 single point with band energies (8 atoms, 120 k-points, bands at 13 k-points, spin-polarised): 6.3 min on 16 vCPUs (AMD EPYC).", "HSE06 single point (8 atoms, 120 k-points, spin-polarised): 90 s on 16 vCPUs (AMD EPYC).", "Together these used 2.1 vCPU-hours."]}}